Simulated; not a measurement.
{"formula": "Cs3LaNd2Se6", "space_group": "C2/m", "property": "refractive index and optical absorption", "method": {"name": "r²SCAN+rVV10 by independent particles, moved to HSE06's gap, without excitons, local fields, phonons or spin–orbit coupling", "program": "our DFT code", "known_error": "We have no test with 4f electrons held in the core, and in our tests on 54 other crystals with direct gaps over 1.2 eV, it missed the refractive index measured below the gap by 3% on average."}, "notes": ["The 4f electrons of Nd are held in the core, so every transition from or to them is missing, and the real crystal can absorb light below these onsets. r²SCAN+rVV10 misplaces the f levels of La, so the transitions from or to them are unreliable.", "The onsets share the error of HSE06's gap. In our tests on six semiconductors with 4f electrons in the core, HSE06's gap was narrower than the measured one, mostly an edge of absorption, by 0.35 eV on average and by up to 0.6.", "Coordinates of k are in the reciprocal axes of the conventional cell.", "The remaining notes are on the crystal's structure and ground state.", "Nd is calculated as trivalent, with its 4f electrons held in the core, so their moment and levels are left out. Its PAW file is pslibrary's, regenerated with an added f projector that was set by agreement with VASP.", "The gap in r²SCAN+rVV10 is usually too narrow, but the 4f levels that are left out, above all Pr's and Tb's, can really lie inside a wide gap, and make the real one narrower still."], "structure": {"cell": {"a": 7.594, "b": 13.153, "c": 8.71, "beta": 106.9}, "sites": [["Cs", "2a", 0, 0, 0], ["Cs", "4g", 0, 0.334, 0], ["La", "2d", 0, 0.5, 0.5], ["Nd", "4h", 0, 0.1667, 0.5], ["Se", "4i", 0.2267, 0, 0.6924], ["Se", "8j", 0.233, 0.3313, 0.6928]], "relaxed_in": "r²SCAN+rVV10", "starting_structure": "a calculated one from the Alexandria database"}, "values": {"refractive_index_at_long_wavelengths": 2.27, "electronic_permittivity": 5.14, "refractive_index_at_589_nm": 2.42, "refractive_index_at_589_nm_by_polarisation": {"perpendicular to the ab plane": 2.34, "along b": 2.46, "along a": 2.46}, "birefringence_at_long_wavelengths": 0.09, "birefringence_at_589_nm": 0.126, "abbe_number": 9.8, "onset_of_direct_absorption_at_1_per_μm_eV": 3.13, "onset_above_band_gap_eV": 0.44, "onset_of_direct_absorption_at_10_per_μm_eV": 3.26, "direct_absorption_at_589_nm_per_μm": 0, "efficiency_of_an_ideal_solar_cell_0.5_μm_thick_by_direct_absorption_percent": 2.8}, "ground_state": {"method": "r²SCAN+rVV10", "program": "our DFT code", "energy_above_hull_meV_per_atom": 2, "magnetic_order_without_4f_moments": "none"}, "notes_on_the_results": {"notes": ["Every transition is moved up by 0.50 eV, which makes the least direct gap 2.98 eV, as in HSE06. The band gap in HSE06 is 2.68 eV, and without phonons nothing is absorbed between the two.", "The transition across r²SCAN+rVV10's least direct gap, at a point near k = (0.49, 0.34, −0.49), is forbidden or nearly so: its Kane energy 2|p|²/m is under 0.01 eV. The first transition at that point whose mean Kane energy is 1 eV or more lies 0.22 eV higher.", "Up to 10 eV, the mean ε₂, smoothed by 0.1 eV, has peaks of 6.2 at 3.9 eV and 9.0 at 6.9 eV.", "Sunlight (AM1.5G) offers 4.2 mA/cm² above the band gap of 2.68 eV, of which a film 500 nm thick on a mirror, with no reflection at its front, absorbs 1.3 by direct transitions. With only the radiative loss of a perfect absorber with that gap, a film's efficiency would be 2.8%."]}, "run_times": {"this_property": ["Our DFT code, HSE06 single point with band energies (12 atoms, 3×3×3 k-mesh, bands at 7 k-points): 6.0 min on 16 vCPUs (Intel Xeon).", "Our DFT code, r²SCAN+rVV10 single point with independent-particle optics (12 atoms, 45 k-points, 172 bands, k·p interpolation between the k-points): 2.3 min on 4 vCPUs (Intel Xeon).", "Our DFT code, r²SCAN+rVV10 single point with independent-particle optics (12 atoms, 45 k-points, 1 k-point for the optics, 47 empty bands): 92 s on 4 vCPUs (Intel Xeon).", "Together these used 1.9 vCPU-hours."]}}